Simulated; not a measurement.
{"formula": "SrLa3Y2Te6", "space_group": "C2/m", "property": "electric field gradients and quadrupole couplings", "method": {"name": "r²SCAN+rVV10", "program": "dft", "known_error": "In our tests on 74 crystals, 83 quadrupole couplings of various elements lay typically 10% from the measured ones, and within 25% four times in five, though small ones can be far off."}, "notes": ["The gradients are for atoms at rest. Vzz is the tensor's principal value of largest size. A coupling is the size of eQVzz/h, for the isotope's tabulated quadrupole moment Q (Stone, IAEA, INDC(NDS)-0833, 2021). A site's number counts its element's sites in the structure's order.", "Spin–orbit coupling is left out, which can move the gradients at and beside Te. In our tests it moved some heavy elements' by next to nothing, and Bi's in Bi₂Se₃ by over half."], "caution": "Some of these results are doubtful; see the notes after them.", "structure": {"cell": {"a": 19.693, "b": 4.489, "c": 9.057, "beta": 103.89}, "sites": [["Sr", "2a", 0, 0, 0], ["La", "2c", 0, 0, 0.5], ["La", "4i", 0.3363, 0, 0.1728], ["Y", "4i", 0.3307, 0, 0.6605], ["Te", "4i", 0.1684, 0, 0.0954], ["Te", "4i", 0.1695, 0, 0.5738], ["Te", "4i", 0.4933, 0, 0.747]], "relaxed_in": "r²SCAN+rVV10", "starting_structure": "a calculated one from the Alexandria database"}, "values": {"sites": {"Sr": {"Vzz_1e21_V_per_m2": 0.82, "asymmetry": 0.25, "isotope": "87Sr", "quadrupole_coupling_size_MHz": 6.01, "highest_NQR_line_MHz": 0.997}, "La1": {"Vzz_1e21_V_per_m2": 3.77, "asymmetry": 0.13, "Vzz_axis": "towards a neighbouring Te", "isotope": "139La", "quadrupole_coupling_size_MHz": 18.8, "highest_NQR_line_MHz": 4.02}, "La2": {"Vzz_1e21_V_per_m2": -1.78, "asymmetry": 0.03, "Vzz_axis": "towards a neighbouring Te", "isotope": "139La", "quadrupole_coupling_size_MHz": 8.88, "highest_NQR_line_MHz": 1.9}, "Y": {"Vzz_1e21_V_per_m2": -0.67, "asymmetry": 0.06}, "Te1": {"Vzz_1e21_V_per_m2": -5.7, "asymmetry": 0.01}, "Te2": {"Vzz_1e21_V_per_m2": -0.67, "asymmetry": 0.69}, "Te3": {"Vzz_1e21_V_per_m2": 5.46, "asymmetry": 0.06}}}, "ground_state": {"method": "r²SCAN+rVV10", "program": "dft", "energy_above_hull_meV_per_atom": 35, "magnetic_order": "none"}, "notes_on_the_results": {"notes": ["At Sr, Y, Te1, Te2 and Te3, a coarser mesh of k-points may change the gradient by up to a quarter, or by 0.04 × 10²¹ V/m² where it is small."]}, "run_times": {"this_property": ["r²SCAN+rVV10 single point with electric field gradients, 2 runs (12 atoms): 26 s (270 k-points) and 35 s (525 k-points) on 16 vCPUs (AMD EPYC)."]}}